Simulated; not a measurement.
{"formula": "CaPd4As3", "space_group": "P4/mmm", "property": "Bader charges", "method": {"name": "r²SCAN, with Bader's analysis of the density", "program": "our DFT code", "known_error": "In our tests on over 100 crystals, our DFT code's and VASP's mean charges of an element differed by 0.01 e in the median, and by about 0.3 e at most, in perchlorates, where our DFT code's match a calculation with all the electrons."}, "notes": ["Sites are numbered by element in the order of the structure's list, and are given only where an element's atoms differ by 0.05 e or more.", "A Bader charge is not an oxidation state: in a salt it's usually smaller, and in an alloy it also counts how the atoms share the space.", "Our own script averages the atoms' charges, and gives any maximum of the density on a bond between two like atoms of a non-metal or metalloid to those atoms.", "Electrons between the atoms, as in an electride, count as an atom's unless the density has a maximum there."], "structure": {"cell": {"a": 4.267, "c": 7.971}, "sites": [["Ca", "1a", 0, 0, 0], ["Pd", "4i", 0, 0.5, 0.3196], ["As", "1b", 0, 0, 0.5], ["As", "2h", 0.5, 0.5, 0.154]], "relaxed_in": "r²SCAN", "starting_structure": "a calculated one from the Alexandria database"}, "values": {"mean_charges_e": {"Ca": 1.45, "Pd": -0.19, "As": -0.23}, "charges_of_unlike_sites_e": {"As1": 0.05, "As2": -0.36}, "mean_basin_volumes_Å3": {"Ca": 13.8, "Pd": 18.6, "As": 19.0}}, "ground_state": {"method": "r²SCAN", "program": "our DFT code", "energy_above_hull_meV_per_atom": 49, "magnetic_order": "none"}, "run_times": {"this_property": ["Our DFT code, r²SCAN single point with Bader charges (8 atoms, 576 k-points): 30 s on 4 vCPUs (AMD EPYC)."]}}